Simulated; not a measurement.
{"subject": "A step of wet etching: the Si–O bond of Si(OH)₃–OSiH₃, attacked in water by H₂PO₄⁻, with 3 further water molecules", "context": "The cluster is a free molecule that stands for one site of SiO₂, with no lattice to hold it. The etchant is met in hot phosphoric acid. Clusters and etchants are crossed systematically, so this needn't be a workable etch, and one step's rate isn't a film's etch rate.", "cluster_smiles": "O[Si:1](O)(O)[O:2][SiH3]", "etchant_smiles": "[O-:3]P(O)(O)=O", "numbered_atoms": "1 is the centre, 2 leaves it, and 3 or an atom like it attacks. Protons on N, O, S and halogens are free to move, so the names are of the starting forms.", "total_charge": -1, "method": {"search": "A learned potential (OrbMol-v2), with a correction for the solvent that we fitted to DFT, searched at random for the complexes, intermediates and saddles, with protons passing directly or by way of the other molecules. It kept only paths on which the named etchant breaks the named bond, though a water may bind the centre too, and which leave the cluster's other bonds whole. So an attack by another of the molecules, on another bond or on a capping group may be faster. Most of that search ran on a quicker network that we taught to copy the potential, which then refined the lowest. All structures are closed shells, so no path by way of radicals, or of the solid's own electrons and holes, was searched.", "structures_and_vibrations": "B3LYP-D4 in PySCF, in a C-PCM continuum of water with SMD's radii (but at least 2 Å for metals), then converged the lowest candidates, followed each saddle downhill to both its ends by relaxations in short steps, and gave the vibrations, by differences of its forces. Its basis is def2-SVP on H to F, and def2-TZVP on heavier atoms without the main groups' f functions, with diffuse functions on N, chalcogens and halogens. Every structure, vibration and energy here is from DFT or beyond. ", "energies": "Final energies are single points by PySCF, in the def2-TZVPD basis with density fitting, in SMD's continuum of water at 25 °C, with SMD18's radii for Br and I and at least 2 Å for each metal. Elements past Kr have def2's scalar-relativistic core potentials, and there is no other relativity, no spin–orbit coupling and no counterpoise correction. The second continuum is C-PCM, with 1.2 times the van der Waals radii (1.32 Å for H, and at least 2.4 Å for metals) and no surface tensions. The values in a vacuum are on the same structures. There most ions with two or more negative charges don't bind their last electrons, which only the basis holds in. CCSD(T) is a composite estimate of its basis limit in a vacuum, with ωB97M-V's solvation energy added: Hartree–Fock in quadruple zeta, MP2's correlation extrapolated from triple and quadruple zeta (both by PySCF), and Psi4's DLPNO-CCSD(T) less its local MP2 in triple zeta, with its normal cut-offs, but for a tight one on pairs and looser ones on triples. The bases are jun-cc-pV(n+d)Z for H, B to F and Al to Cl, cc-pwCVnZ for the d block, and aug-cc-pwCVnZ less its highest diffuse shell for the heavier p block, with core potentials from Cu on. The d block's outer cores and the heavier p block's d shells are correlated, and other cores are frozen. On 14 small reactions of ours, the local approximation was 0.014 eV (0.6% of their mean size) from canonical CCSD(T) on average, and at most 0.04 eV (3%), and bound every complex a little too weakly.", "charges_and_bond_orders": "Charges, Wiberg's bond orders (both in intrinsic atomic orbitals) and frontier levels are ωB97M-V's in SMD. Atoms are numbered by their lines in that point's own structure, and angles are in degrees.", "free_energies": "A free energy adds to each method's energy the zero-point and thermal terms of a rigid rotor and harmonic oscillator, with Grimme's free-rotor entropy for soft modes, at 1 mol/L. Each state is the lowest arrangement that was found for it, with no symmetry number or entropy of conformers, so values are for one bond. Changes of conformer and of hydrogen bonds, the moves of protons away from an intermediate's centre or within the reactants' and products' complexes, and a metal's uptake of water are all taken to be fast.", "barriers_and_rates": "The barrier is the largest rise in free energy along the path, from the separate reactants, their complex, or any intermediate that is reached before that rise's top. B3LYP-D4, with estimated thermal terms, judges which minima off the path are so reached. But where such a minimum seemed deep enough to raise the barrier, and its way in lay within about 30 kJ/mol of that top, ωB97M-V at 25 °C settles it for all methods. Every method's barrier is along the path that is lowest by ωB97M-V, which needn't be its own lowest. Rates are Eyring's, with no tunnelling or recrossing. The continuum is that of pure water at 25 °C at every temperature, which is a rough stand-in for a hot or concentrated bath, and its own entropy is counted in the energy. Bringing molecules together costs a gas's entropy here, so a barrier from the separate reactants probably grows too fast with temperature, by roughly 15 kJ/mol in 100 K, and these rates give no reliable activation energy."}, "known_errors": "These calculations missed their check against measurements, in every method. On 31 measured rates of molecules in water, ωB97M-V's barriers are 13 kJ/mol (17%) off on average, which is over a hundredfold in rate. It orders 49 of 53 clearly different pairs of molecules' rates rightly, but its differences are about as far off as the measured ones are large. Against 19 etch rates of Si, Ge and their compounds, each taken as one site's barrier, it's 27 kJ/mol (30%) off, and orders only 16 of 21 clear pairs rightly, so it doesn't predict selectivities. Its 22 activation energies are 30 kJ/mol (51%) too low on average. No molecule tested an oxidation, fluoride's attack on Si, or any bond of Si or Ge but Si–O, and nothing tested HfO₂, ZrO₂, a low-k film or any III–V compound but AlN. For Si–O bonds, ωB97M-V's barriers are 13 kJ/mol (19%) too high on average for four methylsiloxanes with H₃O⁺ and OH⁻, but 30 (30%) too low against six etch rates of silica. In our own tests, three new searches in place of the one, with an earlier and less thorough way of following them up, moved 102 barriers by 4 kJ/mol (6%) on average, 13 of them by over 10, and by at most 26. Converging and vibrating the structures again in a triple-zeta basis on every atom moved 21 smaller cases' barriers by 1.2 kJ/mol (1.4%) on average, and by at most 4. The forces leave out the grid's response. Adding it, on a finer grid, moved 34 structures' free energies by 0.3 kJ/mol on average (0.4% of a typical barrier), and by at most 3.", "separate_reactants": {"about": "The zero of every level is the cluster alone at 1 mol/L, and the etchant together with its waters at 1 mol/L, each in the continuum.", "cluster": {"centre": "Si2", "centre's_charge": 1.97, "centre's_neighbours": [{"atoms": "Si2–O5", "group": "O(Si), which leaves", "length_ang": 1.618, "bond_order": 0.72, "charge": -1.03, "hydrogen_bonds_accepted": 0}, {"atoms": "Si2–O1", "group": "OH", "length_ang": 1.633, "bond_order": 0.75, "charge": -0.91, "hydrogen_bonds_accepted": 0, "angle_from_the_leaving_atom": 112}, {"atoms": "Si2–O3", "group": "OH", "length_ang": 1.638, "bond_order": 0.75, "charge": -0.92, "hydrogen_bonds_accepted": 0, "angle_from_the_leaving_atom": 105}, {"atoms": "Si2–O4", "group": "OH", "length_ang": 1.633, "bond_order": 0.75, "charge": -0.91, "hydrogen_bonds_accepted": 0, "angle_from_the_leaving_atom": 112}], "highest_filled_eV": -11.136, "lowest_empty_eV": 0.59}, "etchant_with_its_waters": {"molecules": "H₂PO₄⁻ + 3 H₂O", "highest_filled_eV": -10.132}}, "mechanism": "associative: the centre takes a new group, and the bond breaks afterwards", "lowest_path_found": [{"point": "the reactants' complex", "molecules": "Si₂H₆O₄ + H₂PO₄⁻ + 3 H₂O", "free_energy_at_25_C_kJ_per_mol": {"ωB97M-V": 5.6, "PBE0-D3(BJ)": -1.6, "r²SCAN-D4": -2.5, "LC-ωPBE-D3(BJ)": 5.7, "ωB97M-V in C-PCM": 0.0}, "energy_without_thermal_terms_by_ωB97M-V_kJ_per_mol": -60.0, "centre": "Si2", "centre's_charge": 1.94, "centre's_neighbours": [{"atoms": "Si2–O5", "group": "O(Si), which leaves", "length_ang": 1.621, "bond_order": 0.72, "charge": -1.02, "hydrogen_bonds_accepted": 0}, {"atoms": "Si2–O1", "group": "OH", "length_ang": 1.649, "bond_order": 0.71, "charge": -0.91, "hydrogen_bonds_accepted": 1, "angle_from_the_leaving_atom": 109}, {"atoms": "Si2–O3", "group": "OH", "length_ang": 1.63, "bond_order": 0.77, "charge": -0.95, "hydrogen_bonds_accepted": 0, "angle_from_the_leaving_atom": 108}, {"atoms": "Si2–O4", "group": "OH", "length_ang": 1.631, "bond_order": 0.77, "charge": -0.94, "hydrogen_bonds_accepted": 0, "angle_from_the_leaving_atom": 106}]}, {"point": "saddle 1", "what": "Between the two ends of its descents, Si2–O11 forms.", "unstable_mode_per_cm": "123i", "that_mode_mostly_changes": ["Si2–O11"], "free_energy_at_25_C_kJ_per_mol": {"ωB97M-V": 34.2, "PBE0-D3(BJ)": 34.6, "r²SCAN-D4": 29.7, "LC-ωPBE-D3(BJ)": 36.0, "ωB97M-V in C-PCM": 26.0}, "energy_without_thermal_terms_by_ωB97M-V_kJ_per_mol": -30.1, "centre": "Si2", "centre's_charge": 1.88, "centre's_neighbours": [{"atoms": "Si2–O5", "group": "O(Si), which leaves", "length_ang": 1.683, "bond_order": 0.62, "charge": -1.04, "hydrogen_bonds_accepted": 0}, {"atoms": "Si2–O1", "group": "OH", "length_ang": 1.656, "bond_order": 0.73, "charge": -0.92, "hydrogen_bonds_accepted": 0, "angle_from_the_leaving_atom": 97}, {"atoms": "Si2–O3", "group": "OH", "length_ang": 1.673, "bond_order": 0.68, "charge": -0.88, "hydrogen_bonds_accepted": 1, "angle_from_the_leaving_atom": 98}, {"atoms": "Si2–O4", "group": "OH", "length_ang": 1.644, "bond_order": 0.75, "charge": -0.93, "hydrogen_bonds_accepted": 0, "angle_from_the_leaving_atom": 98}, {"atoms": "Si2–O11", "group": "O(P)", "length_ang": 2.213, "bond_order": 0.26, "charge": -1.03, "hydrogen_bonds_accepted": 0, "angle_from_the_leaving_atom": 175}]}, {"point": "intermediate 1", "what": "an adduct", "molecules": "Si₂H₈PO₈⁻ + 3 H₂O", "free_energy_at_25_C_kJ_per_mol": {"ωB97M-V": 33.2, "PBE0-D3(BJ)": 33.1, "r²SCAN-D4": 28.8, "LC-ωPBE-D3(BJ)": 32.6, "ωB97M-V in C-PCM": 21.1}, "energy_without_thermal_terms_by_ωB97M-V_kJ_per_mol": -35.2, "centre": "Si2", "centre's_charge": 1.86, "centre's_neighbours": [{"atoms": "Si2–O5", "group": "O(Si), which leaves", "length_ang": 1.743, "bond_order": 0.56, "charge": -1.05, "hydrogen_bonds_accepted": 0}, {"atoms": "Si2–O1", "group": "OH", "length_ang": 1.688, "bond_order": 0.66, "charge": -0.88, "hydrogen_bonds_accepted": 1, "angle_from_the_leaving_atom": 92}, {"atoms": "Si2–O3", "group": "OH", "length_ang": 1.66, "bond_order": 0.73, "charge": -0.93, "hydrogen_bonds_accepted": 0, "angle_from_the_leaving_atom": 92}, {"atoms": "Si2–O4", "group": "OH", "length_ang": 1.697, "bond_order": 0.65, "charge": -0.88, "hydrogen_bonds_accepted": 1, "angle_from_the_leaving_atom": 92}, {"atoms": "Si2–O7", "group": "O(P)", "length_ang": 1.851, "bond_order": 0.45, "charge": -0.99, "hydrogen_bonds_accepted": 0, "angle_from_the_leaving_atom": 176}]}, {"point": "saddle 2", "what": "Between the two ends of its descents, H27 moves from O14 to O5.", "unstable_mode_per_cm": "349i", "that_mode_mostly_changes": ["O14–H27", "O5–H27"], "free_energy_at_25_C_kJ_per_mol": {"ωB97M-V": 61.8, "PBE0-D3(BJ)": 57.9, "r²SCAN-D4": 51.9, "LC-ωPBE-D3(BJ)": 57.7, "ωB97M-V in C-PCM": 56.6}, "energy_without_thermal_terms_by_ωB97M-V_kJ_per_mol": -1.1, "centre": "Si2", "centre's_charge": 1.87, "centre's_neighbours": [{"atoms": "Si2–O5", "group": "OH(Si), which leaves", "length_ang": 1.915, "bond_order": 0.39, "charge": -0.89, "hydrogen_bonds_accepted": 0}, {"atoms": "Si2–O1", "group": "OH", "length_ang": 1.741, "bond_order": 0.59, "charge": -0.91, "hydrogen_bonds_accepted": 1, "angle_from_the_leaving_atom": 179}, {"atoms": "Si2–O3", "group": "OH", "length_ang": 1.666, "bond_order": 0.72, "charge": -0.91, "hydrogen_bonds_accepted": 0, "angle_from_the_leaving_atom": 89}, {"atoms": "Si2–O4", "group": "OH", "length_ang": 1.668, "bond_order": 0.7, "charge": -0.9, "hydrogen_bonds_accepted": 0, "angle_from_the_leaving_atom": 84}, {"atoms": "Si2–O7", "group": "O(P)", "length_ang": 1.679, "bond_order": 0.63, "charge": -1.0, "hydrogen_bonds_accepted": 0, "angle_from_the_leaving_atom": 85}], "other_changing_bonds": [{"atoms": "O5–H27", "length_ang": 1.149, "bond_order": 0.47}, {"atoms": "O14–H27", "length_ang": 1.277, "bond_order": 0.36}]}, {"point": "intermediate 2", "what": "an adduct", "molecules": "Si₂H₈PO₈⁻ + 3 H₂O", "free_energy_at_25_C_kJ_per_mol": {"ωB97M-V": 61.4, "PBE0-D3(BJ)": 60.8, "r²SCAN-D4": 56.2, "LC-ωPBE-D3(BJ)": 59.9, "ωB97M-V in C-PCM": 54.8}, "energy_without_thermal_terms_by_ωB97M-V_kJ_per_mol": -3.9, "centre": "Si2", "centre's_charge": 1.88, "centre's_neighbours": [{"atoms": "Si2–O5", "group": "OH(Si), which leaves", "length_ang": 1.992, "bond_order": 0.34, "charge": -0.86, "hydrogen_bonds_accepted": 0}, {"atoms": "Si2–O1", "group": "OH", "length_ang": 1.721, "bond_order": 0.61, "charge": -0.91, "hydrogen_bonds_accepted": 1, "angle_from_the_leaving_atom": 178}, {"atoms": "Si2–O3", "group": "OH", "length_ang": 1.659, "bond_order": 0.73, "charge": -0.91, "hydrogen_bonds_accepted": 0, "angle_from_the_leaving_atom": 87}, {"atoms": "Si2–O4", "group": "OH", "length_ang": 1.662, "bond_order": 0.71, "charge": -0.9, "hydrogen_bonds_accepted": 0, "angle_from_the_leaving_atom": 82}, {"atoms": "Si2–O7", "group": "O(P)", "length_ang": 1.671, "bond_order": 0.64, "charge": -0.99, "hydrogen_bonds_accepted": 0, "angle_from_the_leaving_atom": 84}]}, {"point": "saddle 3", "what": "Between the two ends of its descents, Si2–O5 breaks.", "unstable_mode_per_cm": "104i", "that_mode_mostly_changes": ["Si2–O5"], "free_energy_at_25_C_kJ_per_mol": {"ωB97M-V": 61.1, "PBE0-D3(BJ)": 63.8, "r²SCAN-D4": 59.5, "LC-ωPBE-D3(BJ)": 64.2, "ωB97M-V in C-PCM": 55.1}, "energy_without_thermal_terms_by_ωB97M-V_kJ_per_mol": -1.3, "note": "By ωB97M-V, with the thermal terms, it lies under a neighbouring minimum, and so is no barrier from that side.", "centre": "Si2", "centre's_charge": 1.9, "centre's_neighbours": [{"atoms": "Si2–O5", "group": "OH(Si), which leaves", "length_ang": 2.368, "bond_order": 0.17, "charge": -0.88, "hydrogen_bonds_accepted": 0}, {"atoms": "Si2–O1", "group": "OH", "length_ang": 1.652, "bond_order": 0.72, "charge": -0.9, "hydrogen_bonds_accepted": 1, "angle_from_the_leaving_atom": 81}, {"atoms": "Si2–O3", "group": "OH", "length_ang": 1.632, "bond_order": 0.76, "charge": -0.92, "hydrogen_bonds_accepted": 0, "angle_from_the_leaving_atom": 77}, {"atoms": "Si2–O4", "group": "OH", "length_ang": 1.645, "bond_order": 0.74, "charge": -0.91, "hydrogen_bonds_accepted": 0, "angle_from_the_leaving_atom": 78}, {"atoms": "Si2–O11", "group": "O(P)", "length_ang": 1.699, "bond_order": 0.62, "charge": -1.0, "hydrogen_bonds_accepted": 0, "angle_from_the_leaving_atom": 178}]}, {"point": "the products' complex", "molecules": "SiH₄PO₇⁻ + SiH₄O + 3 H₂O", "free_energy_at_25_C_kJ_per_mol": {"ωB97M-V": 14.0, "PBE0-D3(BJ)": 8.5, "r²SCAN-D4": 7.1, "LC-ωPBE-D3(BJ)": 14.1, "ωB97M-V in C-PCM": 7.6}, "energy_without_thermal_terms_by_ωB97M-V_kJ_per_mol": -51.8, "centre": "Si2", "centre's_charge": 1.94, "centre's_neighbours": [{"atoms": "Si2–O5", "group": "OH(Si), which leaves", "length_ang": 4.336, "bond_order": 0, "charge": -0.91, "hydrogen_bonds_accepted": 1}, {"atoms": "Si2–O1", "group": "OH", "length_ang": 1.631, "bond_order": 0.76, "charge": -0.93, "hydrogen_bonds_accepted": 0}, {"atoms": "Si2–O3", "group": "OH", "length_ang": 1.636, "bond_order": 0.75, "charge": -0.93, "hydrogen_bonds_accepted": 0}, {"atoms": "Si2–O4", "group": "OH", "length_ang": 1.619, "bond_order": 0.79, "charge": -0.94, "hydrogen_bonds_accepted": 0}, {"atoms": "Si2–O7", "group": "O(P)", "length_ang": 1.648, "bond_order": 0.67, "charge": -1.0, "hydrogen_bonds_accepted": 0}]}], "barrier": {"at_25_C_kJ_per_mol": {"ωB97M-V": 61.8, "PBE0-D3(BJ)": 65.4, "r²SCAN-D4": 62.1, "LC-ωPBE-D3(BJ)": 64.2}, "range_over_the_methods_kJ_per_mol": 8.8, "that_range_as_percent_of_ωB97M-V's_barrier": 14, "by_ωB97M-V_it_runs": "from the separate reactants to saddle 2", "its_parts_by_ωB97M-V_kJ_per_mol": {"energy_in_a_vacuum": -106.6, "the_continuum": 105.5, "zero_point_energy": 3.3, "thermal_enthalpy": -3.8, "minus_T_times_entropy": 63.3}, "the_same_rise_by_the_structures'_B3LYP-D4_kJ_per_mol": 63.3}, "rates": [{"celsius": 25, "barrier_by_ωB97M-V_kJ_per_mol": 61.8, "log10_of_the_rate_per_second_with_1_mol_per_L_of_etchant": {"ωB97M-V": 2.0, "PBE0-D3(BJ)": 1.3, "r²SCAN-D4": 1.9, "LC-ωPBE-D3(BJ)": 1.5, "ωB97M-V in C-PCM": 2.9}, "log10_of_the_dilute_rate_constant_from_the_separate_reactants_by_ωB97M-V_L_per_mol_s": 2.0}, {"celsius": 80, "barrier_by_ωB97M-V_kJ_per_mol": 73.6, "log10_of_the_rate_per_second_with_1_mol_per_L_of_etchant": {"ωB97M-V": 2.0, "PBE0-D3(BJ)": 1.9, "r²SCAN-D4": 2.5, "LC-ωPBE-D3(BJ)": 1.8, "ωB97M-V in C-PCM": 2.8}}, {"celsius": 160, "barrier_by_ωB97M-V_kJ_per_mol": 90.9, "log10_of_the_rate_per_second_with_1_mol_per_L_of_etchant": {"ωB97M-V": 2.0, "PBE0-D3(BJ)": 2.1, "r²SCAN-D4": 2.7, "LC-ωPBE-D3(BJ)": 2.1, "ωB97M-V in C-PCM": 2.6}}], "another_path": {"mechanism": "associative: the centre takes a new group, and the bond breaks afterwards", "points": ["the reactants' complex", "saddle 1", "intermediate 1", {"point": "saddle 4", "what": "Between the two ends of its descents, Si2–O5 breaks and H22 moves from O10 to O5.", "unstable_mode_per_cm": "640i", "that_mode_mostly_changes": ["O10–H22", "O5–H22"], "free_energy_at_25_C_kJ_per_mol": {"ωB97M-V": 64.5, "PBE0-D3(BJ)": 61.9, "r²SCAN-D4": 56.9, "LC-ωPBE-D3(BJ)": 60.5, "ωB97M-V in C-PCM": 59.3}, "energy_without_thermal_terms_by_ωB97M-V_kJ_per_mol": 3.7, "centre": "Si2", "centre's_charge": 1.87, "centre's_neighbours": [{"atoms": "Si2–O5", "group": "OH(Si), which leaves", "length_ang": 1.928, "bond_order": 0.39, "charge": -0.92, "hydrogen_bonds_accepted": 0}, {"atoms": "Si2–O1", "group": "OH", "length_ang": 1.715, "bond_order": 0.63, "charge": -0.95, "hydrogen_bonds_accepted": 0, "angle_from_the_leaving_atom": 175}, {"atoms": "Si2–O3", "group": "OH", "length_ang": 1.653, "bond_order": 0.76, "charge": -0.93, "hydrogen_bonds_accepted": 0, "angle_from_the_leaving_atom": 89}, {"atoms": "Si2–O4", "group": "OH", "length_ang": 1.687, "bond_order": 0.66, "charge": -0.88, "hydrogen_bonds_accepted": 1, "angle_from_the_leaving_atom": 83}, {"atoms": "Si2–O11", "group": "O(P)", "length_ang": 1.698, "bond_order": 0.61, "charge": -0.99, "hydrogen_bonds_accepted": 0, "angle_from_the_leaving_atom": 88}], "other_changing_bonds": [{"atoms": "O5–H22", "length_ang": 1.192, "bond_order": 0.42}, {"atoms": "O10–H22", "length_ang": 1.211, "bond_order": 0.41}]}, "the products' complex"], "barrier_at_25_C_kJ_per_mol": {"ωB97M-V": 64.5, "PBE0-D3(BJ)": 63.5, "r²SCAN-D4": 59.4, "LC-ωPBE-D3(BJ)": 60.5, "ωB97M-V in C-PCM": 59.4}}, "net_reaction": {"about": "That bond's reaction with the neutral reagent, between separate molecules in the continuum with no explicit water, each at 1 mol/L but for water, which is pure. Against eight measured equilibria, ωB97M-V's net reactions are 28 kJ/mol (109%) too favourable for the four in which HF replaces a borate's OH, and 6 (47%) off on average for the rest.", "smiles": "O=P(O)(O)O + O[Si](O)(O)O[SiH3] >> O=P(O)(O)O[Si](O)(O)O + O[SiH3]", "free_energy_at_25_C_kJ_per_mol": {"ωB97M-V": 12.1, "PBE0-D3(BJ)": 12.0, "r²SCAN-D4": 12.3, "LC-ωPBE-D3(BJ)": 12.2, "CCSD(T)": 12.9, "ωB97M-V in C-PCM": 11.0}, "energy_without_thermal_terms_by_ωB97M-V_kJ_per_mol": 6.0}, "other_saddles_or_held_points": {"about": "These are the structures' own B3LYP-D4 energies, with no thermal terms, above the reactants' complex. None is on the paths above.", "list": [{"between": ["intermediate 1", "an adduct"], "is_a_saddle": true, "energy_kJ_per_mol": 71.8, "changing_bonds_ang": ["O–H 1.14", "O–H 1.56", "O–H 1.02", "O–H 1.29"]}, {"between": ["the reactants' complex", "an adduct"], "is_a_saddle": true, "energy_kJ_per_mol": 86.1, "changing_bonds_ang": ["Si–O 1.87", "O–H 1.25", "O–H 1.48", "O–H 1.17", "O–H 1.04"]}, {"between": ["the products' complex", "an adduct"], "is_a_saddle": true, "energy_kJ_per_mol": 90.2, "changing_bonds_ang": ["O–H 1.54", "O–H 1.55", "O–H 1.03", "O–H 1.19", "O–H 1.23", "O–H 1.03"]}]}, "starts_in_the_search": 9212, "series": ["Si–OSiH₃, with OH or F on the centre, in which what changes is the number of F groups on the centre", "Si–OSiH₃, with OH or OSiH₃ on the centre, in which what changes is the number of OSiH₃ groups on the centre", "Si(OH)₂–OSiH₃, with OH or O⁻ on the centre, in which what changes is the number of O⁻ groups on the centre", "Si(OH)₃ bound to another Si through O, in which what changes is the group that leaves", "Si–OSiH₃, with OH or CH₃ on the centre, in which what changes is the number of CH₃ groups on the centre", "Si–OSiH₃, with OH or H on the centre, in which what changes is the number of H groups on the centre", "Si–OSiH₃, with OH or NH₂ on the centre, in which what changes is the number of NH₂ groups on the centre", "Si(OH)₃ bound to SiH₃ through a bridge, in which what changes is the bridge", "Si(OH)₃–OSiH₃ with each etchant"], "structures_ang": {"the separate cluster": ["O -1.291 1.929 0.038", "Si -0.788 0.436 0.470", "O 0.247 0.451 1.739", "O -2.203 -0.311 0.795", "O 0.019 -0.307 -0.720", "Si 1.414 -0.958 -1.309", "H -0.630 2.605 -0.171", "H -0.037 0.858 2.571", "H -2.192 -1.245 1.052", "H 2.207 0.100 -1.977", "H 2.203 -1.549 -0.201", "H 1.050 -2.008 -2.287"], "the reactants' complex": ["O -1.379 0.276 -0.671", "Si -0.878 -1.276 -0.424", "O -0.307 -1.415 1.096", "O 0.197 -1.722 -1.566", "O -2.146 -2.273 -0.586", "Si -3.408 -3.073 0.101", "O 0.104 2.965 3.177", "P 0.093 2.141 1.935", "O 0.815 0.806 1.957", "O -1.440 1.876 1.529", "O 0.695 3.038 0.751", "O 2.356 -0.094 -1.700", "O 0.528 1.880 -1.673", "O 3.183 0.315 0.806", "H -0.760 0.879 -1.162", "H 0.122 -0.595 1.480", "H 1.032 -1.194 -1.649", "H -4.572 -2.162 0.218", "H -3.755 -4.217 -0.772", "H -3.029 -3.565 1.448", "H 3.522 -0.476 1.251", "H -1.534 1.275 0.745", "H 1.276 1.250 -1.835", "H 3.093 -0.230 -2.314", "H 0.450 2.438 -2.462", "H 0.671 2.618 -0.152", "H 2.753 0.014 -0.789", "H 2.322 0.521 1.262"], "saddle 1": ["O -0.590 1.410 1.663", "Si 0.123 1.484 0.170", "O 1.772 1.766 0.120", "O -0.559 0.706 -1.107", "O -0.384 3.043 -0.211", "Si -1.390 3.752 -1.286", "O 0.629 -3.017 1.200", "P 0.918 -1.853 0.163", "O 2.417 -2.188 -0.226", "O 0.001 -1.953 -1.038", "O 0.851 -0.497 0.838", "O 3.715 0.037 -0.661", "O -1.894 -3.117 1.930", "O -2.653 -2.251 -0.531", "H -0.405 0.567 2.103", "H 1.978 2.675 -0.149", "H -0.418 -0.266 -1.191", "H -0.902 3.591 -2.680", "H -2.764 3.192 -1.202", "H -1.449 5.202 -0.973", "H 2.970 -1.358 -0.406", "H -1.702 -2.123 -0.778", "H 4.465 0.149 -0.056", "H 3.034 0.692 -0.358", "H -2.088 -2.453 2.610", "H -0.332 -3.060 1.512", "H -2.304 -2.768 1.097", "H -3.039 -1.362 -0.556"], "intermediate 1": ["O 0.105 -1.516 0.981", "Si -0.236 -0.760 -0.489", "O 0.838 -0.872 -1.751", "O -1.587 0.261 -0.595", "O -1.161 -2.123 -1.059", "Si -1.012 -3.151 -2.314", "O 0.670 0.691 0.218", "P 0.723 2.218 0.070", "O 0.673 2.858 1.511", "O -0.621 2.646 -0.667", "O 1.921 2.757 -0.638", "O -0.444 -0.496 3.425", "O -1.286 2.021 2.984", "O 3.069 0.755 -2.062", "H -0.245 -2.418 0.995", "H 1.615 -0.269 -1.779", "H -2.348 -0.159 -1.022", "H 0.264 -3.917 -2.278", "H -2.129 -4.130 -2.240", "H -1.099 -2.463 -3.630", "H -0.112 2.551 2.083", "H -1.224 1.845 -0.731", "H 0.386 -0.470 3.924", "H -0.199 -0.851 2.532", "H -1.025 1.077 3.166", "H -2.104 1.966 2.465", "H 3.823 0.416 -1.556", "H 2.744 1.534 -1.545"], "saddle 2": ["O 0.651 2.723 0.764", "Si -0.170 1.195 0.911", "O -1.532 1.763 0.138", "O -0.046 1.122 2.573", "O -1.034 -0.504 1.094", "Si -1.636 -1.193 2.491", "O 0.988 0.357 0.031", "P 1.950 0.735 -1.182", "O 1.118 1.153 -2.367", "O 2.776 1.996 -0.627", "O 2.909 -0.403 -1.384", "O 1.582 -2.765 -1.187", "O -1.157 -0.133 -2.882", "O -0.946 -1.892 -0.893", "H 0.089 3.472 0.521", "H -2.256 1.126 0.060", "H 0.332 1.921 2.967", "H -2.569 -0.266 3.167", "H -2.378 -2.398 2.046", "H -0.558 -1.611 3.414", "H -0.319 0.382 -2.708", "H 2.139 2.554 -0.101", "H 2.122 -1.932 -1.248", "H 1.904 -3.217 -0.392", "H -1.075 -1.267 -1.666", "H -1.879 0.491 -2.708", "H -0.986 -1.165 0.156", "H -0.015 -2.244 -0.986"], "intermediate 2": ["O 0.660 2.744 0.825", "Si -0.163 1.239 0.963", "O -1.541 1.768 0.207", "O -0.089 1.105 2.618", "O -1.055 -0.535 1.135", "Si -1.586 -1.274 2.545", "O 0.978 0.387 0.089", "P 1.951 0.756 -1.123", "O 1.126 1.187 -2.306", "O 2.794 2.005 -0.562", "O 2.901 -0.389 -1.319", "O 1.611 -2.770 -1.124", "O -1.186 -0.031 -2.862", "O -0.978 -1.931 -0.937", "H 0.110 3.539 0.807", "H -2.264 1.127 0.157", "H 0.309 1.869 3.059", "H -2.526 -0.383 3.254", "H -2.295 -2.497 2.099", "H -0.458 -1.660 3.419", "H -0.337 0.454 -2.665", "H 2.170 2.588 -0.054", "H 1.792 -3.282 -1.927", "H 2.129 -1.929 -1.230", "H -1.097 -1.278 -1.676", "H -1.890 0.589 -2.619", "H -1.018 -1.129 0.260", "H -0.049 -2.267 -1.032"], "saddle 3": ["O -0.572 0.645 -0.678", "Si 0.355 -0.079 0.482", "O -0.236 -1.446 1.151", "O 1.979 -0.026 0.231", "O 0.624 -1.663 -1.256", "Si -0.438 -2.926 -1.429", "O -1.640 1.618 3.375", "P -0.891 2.108 2.172", "O -1.671 2.482 0.938", "O -0.020 3.361 2.686", "O 0.211 1.037 1.756", "O -1.517 -1.087 3.503", "O 0.518 1.607 -3.001", "O 1.891 -0.700 -3.372", "H -1.089 1.398 -0.281", "H -0.710 -1.337 2.020", "H 2.433 0.666 0.736", "H -0.299 -3.453 -2.811", "H -0.118 -4.006 -0.469", "H -1.835 -2.479 -1.226", "H -2.420 -1.438 3.471", "H 0.442 3.834 1.974", "H -1.623 -0.099 3.520", "H 0.123 1.304 -2.147", "H 1.495 0.208 -3.320", "H 1.044 2.388 -2.774", "H 2.836 -0.580 -3.192", "H 1.126 -1.337 -2.059"], "the products' complex": ["O -1.369 0.507 1.861", "Si -1.197 -0.895 1.046", "O -0.327 -2.002 1.879", "O -2.676 -1.483 0.744", "O 1.053 2.351 -0.743", "Si -0.251 3.296 -1.129", "O -0.410 -0.545 -0.360", "P 0.540 -1.074 -1.529", "O 1.594 -2.020 -0.789", "O 1.224 0.140 -2.100", "O -0.242 -1.936 -2.474", "O 1.203 1.484 1.820", "O 2.257 -1.019 1.613", "O -2.703 -2.701 -1.642", "H -0.518 0.991 1.996", "H 0.634 -1.809 1.963", "H -2.779 -1.964 -0.126", "H -0.077 3.925 -2.464", "H -0.333 4.350 -0.092", "H -1.505 2.502 -1.140", "H 1.988 -1.629 0.038", "H 1.156 1.492 -1.268", "H 1.566 2.165 2.407", "H 1.215 1.872 0.907", "H 3.082 -1.192 2.090", "H 2.045 -0.060 1.742", "H -1.816 -2.433 -2.006", "H -3.353 -2.315 -2.247"], "saddle 4": ["O -2.939 -0.599 1.212", "Si -1.404 -0.529 0.452", "O -2.018 -0.456 -1.081", "O -0.893 -1.916 1.266", "O 0.368 -0.597 -0.306", "Si 1.187 -1.903 -0.916", "O 0.860 1.432 2.809", "P 0.272 1.889 1.410", "O -0.099 3.322 1.474", "O 1.294 1.517 0.301", "O -0.974 0.956 1.156", "O 0.932 2.431 -2.295", "O -0.434 0.221 -3.222", "O 1.165 -1.186 2.978", "H -3.583 0.031 0.862", "H -1.397 -0.257 -1.822", "H -1.601 -2.320 1.792", "H 2.199 -1.393 -1.872", "H 0.239 -2.802 -1.611", "H 1.885 -2.652 0.157", "H 2.007 -1.485 2.602", "H 0.944 0.424 -0.086", "H 1.069 2.215 -1.344", "H 0.366 3.217 -2.291", "H -0.994 0.514 -3.957", "H 0.048 1.034 -2.930", "H 1.030 0.439 2.888", "H 0.472 -1.546 2.374"]}, "run_times": ["search by a learned potential (OrbMol-v2) plus a model of solvation (28 atoms): 681 s on 32 vCPUs (AMD EPYC).", "convergence of saddles, with the descents to their ends, by B3LYP-D4 in C-PCM water, in PySCF, 7 runs (28 atoms): 497 to 850 s each on 16 vCPUs (AMD EPYC, Intel Xeon).", "relaxation of the lowest candidates by B3LYP-D4 in C-PCM water, in PySCF, 5 runs (28 atoms): 50 to 707 s each on 16 vCPUs (AMD EPYC).", "vibrations by B3LYP-D4 in C-PCM water, in PySCF, 8 runs (28 atoms): 633 to 1,330 s each on 32 vCPUs (AMD EPYC, Intel Xeon).", "def2-TZVPD single points in PySCF, in four functionals in SMD water, and in ωB97M-V also in C-PCM and a vacuum, 10 runs (28 atoms): 661 to 959 s each on 8 vCPUs (AMD EPYC, Intel Xeon).", "search by a learned potential (OrbMol-v2) plus a model of solvation, 3 runs (12 to 16 atoms): 74 to 438 s each on 16 vCPUs (AMD EPYC).", "relaxation of the lowest candidates by B3LYP-D4 in C-PCM water, in PySCF, 4 runs (6 to 16 atoms): 17 to 199 s each on 4 vCPUs (AMD EPYC).", "vibrations by B3LYP-D4 in C-PCM water, in PySCF, 3 runs (6 to 12 atoms): 21 to 177 s each on 4 vCPUs (AMD EPYC).", "vibrations by B3LYP-D4 in C-PCM water, in PySCF, 2 runs (14 to 16 atoms): 196 to 207 s each on 16 vCPUs (AMD EPYC).", "search by a learned potential (OrbMol-v2) plus a model of solvation, 2 runs (6 to 8 atoms): 18 to 161 s each on 4 vCPUs (AMD EPYC).", "relaxation of the lowest candidates by B3LYP-D4 in C-PCM water, in PySCF (14 atoms): 173 s on 8 vCPUs (Intel Xeon).", "def2-TZVPD single points in PySCF, in four functionals in SMD water, and in ωB97M-V also in C-PCM and a vacuum, 5 runs (6 to 16 atoms): 39 to 262 s each on 4 vCPUs (AMD EPYC)."]}